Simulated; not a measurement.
{"formula": "Sn(SeO3)2", "space_group": "P2_1/c", "property": "point defect", "of": {"defect": "N on O's site", "site": ["O", "4e", 0.3493, 0.6538, 0.5794]}, "method": {"name": "r²SCAN supercell at one k-point, searched from several starting structures in PBEsol, relaxed in VASP, given its energies by single points in our DFT code, corrected for its size, and set against HSE06's band edges", "program": "VASP 6.6.1 for the supercells' structures, with our DFT code for their energies, our DFT code for the band edges and the permittivity, and pydefect 0.10.1 for the correction", "known_error": "Twenty-four acceptors' levels were 0.26 eV from measured ones on average, and mostly too deep; formation energies were 0.5 eV off for Schottky and Frenkel pairs, nearly all in halides, and a like calculation of neutral oxygen vacancies was 0.8 eV off. All those tests but the oxygen vacancies' had VASP's energies for the supercells, and not our DFT code's. The cells weren't relaxed again in our DFT code, which would usually change the energies only slightly. A capture's relaxation and emission peak are more sensitive to that."}, "notes": ["N₂ and O₂ are taken as no richer than at 1000 K and 1 bar, and all else is at 0 K.", "The remaining notes are on the crystal's structure and ground state.", "The gap in r²SCAN is typically 20 to 30% too narrow, by our tests."], "caution": "Some of these results are doubtful; see the notes after them.", "values": {"host_band_gap_eV": 4.95, "stable_charges": null, "transition_levels": [{"charges": "+3/+2", "above_valence_band_eV": null, "below_conduction_band_eV": null}, {"charges": "+2/+1", "above_valence_band_eV": null, "below_conduction_band_eV": null}, {"charges": "+1/0", "above_valence_band_eV": null, "below_conduction_band_eV": null}, {"charges": "0/-1", "above_valence_band_eV": 2.21, "below_conduction_band_eV": 2.74}], "formation_energy_with_fermi_level_at_valence_band_top_eV": {"+3": null, "+2": null, "+1": null, "0": 4.36, "-1": 6.56}, "formation_energy_with_fermi_level_in_mid_gap_eV": 4.09, "growth_for_these_energies": {"favours_the_defect": "most", "chemical_potentials_from_elements_at_0_K_eV": {"N": -1.03, "O": -1.16}, "in_equilibrium_with": ["N₂ gas at 1000 K and 1 bar", "elemental Se", "solid SnO₂ from the Materials Project"]}, "unpaired_electrons": {"+3": null, "+2": null, "+1": null, "0": 1, "-1": 0}, "capture_of_a_carrier": {"charge_before": 0, "captures": "electron", "zero_phonon_line_eV": 2.74, "relaxation_energy_eV": 1.1, "mean_phonon_energy_meV": 60, "huang_rhys_factor": 18.5, "classical_barrier_to_nonradiative_capture_eV": 0.61, "emission_peak_if_radiative_eV": 1.64, "emission_width_at_300_K_eV": 0.67}}, "structure": {"cell": {"a": 4.811, "b": 8.594, "c": 7.036, "beta": 111.43}, "sites": [["Sn", "2a", 0, 0, 0], ["Se", "4e", 0.3616, 0.1509, 0.6883], ["O", "4e", 0.0827, 0.0646, 0.7433], ["O", "4e", 0.2782, 0.1567, 0.1984], ["O", "4e", 0.3493, 0.6538, 0.5794]], "relaxed_in": "r²SCAN", "starting_structure": "a calculated one from the Materials Project"}, "ground_state": {"method": "r²SCAN", "program": "our DFT code", "energy_above_hull_meV_per_atom": 0, "magnetic_order": "none"}, "notes_on_the_results": {"notes": ["Charges from +3 to −1 were calculated, in a supercell of 54 atoms whose images lie 9.6 Å apart. There, at one mean-value k-point, away from Γ, VASP relaxed 18 defect structures with PBEsol, and then, with r²SCAN, the best at each charge that the defect held. A relaxation stops, often at its first step in the second functional, once it is predicted to gain under 4 meV more in the first or 8 meV in the second, and that gain is counted. One that runs out of steps may have up to 50 meV left. The size correction (after Kumagai and Oba) uses a static permittivity of 5.3 to 12.5 by axis. Of three sites it is on the one that is lowest at a charge of −1, by 0.06 and 0.08 eV in PBEsol. Its other charges were started only there, and on another site its levels may differ.", "Aligned by the mean electrostatic potential, HSE06's valence-band top lies 0.61 eV below r²SCAN's, and its conduction-band bottom 0.33 eV above r²SCAN's, whose gap is 4.01 eV with the supercell's settings. These values leave out spin–orbit coupling, which hardly changes the ground state's gap. Unless it is said below, a deep level stays put while those edges move, so its depth changes by that edge's shift.", "The formation energies and levels are from single points in our DFT code with r²SCAN, at the same k-point, on the structures that VASP relaxed: the perfect cell's and the defect's at charges of +3, +2, +1, 0 and −1. The elements' energies are our DFT code's too, as the chemical potentials are. The structures, the spins, the orbitals that decide which states count and the relaxation that follows a capture are VASP's. So are r²SCAN's own gap and band edges above, and the energy by which the perfect crystal traps a carrier, which therefore compares only roughly with the energies here.", "At a charge of −1, it has 1 Se at 1.70 Å and 1 Sn at 2.01 Å, where O had 1 Se at 1.72 Å and 1 Sn at 2.05 Å. At a charge of 0, with one unpaired electron and 78% of the atoms' spin on one N, it has 1 Se at 1.80 Å and 1 Sn at 2.11 Å, where O had 1 Se at 1.72 Å and 1 Sn at 2.05 Å. At a charge of +1, it has 1 O at 1.40 Å, 1 Se at 1.86 Å and 1 Sn at 2.20 Å, where O had 1 Se at 1.72 Å and 1 Sn at 2.05 Å, and lies 0.6 Å off the site, and one O atom has moved 1.1 Å towards the defect's site. At a charge of +2, with one unpaired electron and 84% of the atoms' spin on one N and one O, it has 1 O at 1.29 Å and 1 Sn at 2.25 Å, where O had 1 Se at 1.72 Å and 1 Sn at 2.05 Å (of which 1 Se is now 1.99 Å away), and lies 0.7 Å off the site, and one O atom has moved 1.2 Å towards the defect's site. At a charge of +3, it has 1 O at 1.16 Å, where O had 1 Se at 1.72 Å and 1 Sn at 2.05 Å (of which 1 Sn is now 2.38 Å away and 1 Se is now 2.19 Å away), and lies 0.6 Å off the site, and one Se atom has moved 1.4 Å off its site.", "At a charge of 0 the defect can capture an electron from the conduction-band bottom, which frees 2.74 eV. The atoms then move, by 2.9 amu^½ Å in mass-weighted distance, and give 1.10 eV to phonons, so the emission peaks at 1.64 eV. Of that relaxation, 0.39 eV is the correction for the cell's size, mostly for the ions' polarisation beyond it. The motion and its forces are only those within the cell. By the forces that set off that motion, the phonons' mean energy is 60 meV, and so the Huang–Rhys factor is 18. That makes the band 0.60 eV wide at half its height in the cold, and 0.67 eV at 300 K. The two states' parabolas cross 0.61 eV up, which is the classical barrier to capture without light. Any error in HSE06's gap passes into these energies. Stiff modes rule the phonons' mean energy, so the Huang–Rhys factor is a lower bound. The electron is taken from its band's edge, though by this method it first traps itself in this crystal, by 0.60 eV, which would lower the zero-phonon line by as much. In our tests in GaN, this method's emission peaks were 0.15 to 0.9 eV too low.", "At a charge of −1 at least one starting structure didn't settle, or rearranged the whole cell, and is left out.", "Where this defect's charge is +3 or +2, an atom has left its site, or a carrier lies some way off, so the defect has no clear centre. The size correction's point charge is then put at whichever of several places, among the defect's parts, makes the correction largest. One point charge describes so extended a defect only roughly, so those energies and their levels are less sure.", "The size correction reaches 2.1 eV, so the energy at a charge of +3 is less sure. Only the nearest neighbours are listed, so longer bonds may be left out. HSE06 often makes so wide a gap too narrow, by a few tenths of an eV or, in the widest, by over 2 eV, so levels may lie further from one edge or both than is given, and one just inside the true gap may be missed. The edges' error also passes into the formation energies of charged states, and of those with a shallow or localised carrier.", "Another form of this crystal is 3 meV per atom lower, so this one may be unstable to a distortion that this supercell can't hold.", "At one or more charges, the potentials at the distant atoms, on which the correction for the supercell's size is aligned, disagree among themselves. So that correction is unusually uncertain there, and the values that it's likeliest to spoil aren't given.", "With two or more holes, this defect may have a lower structure than the search found, since the atoms around it can then bond or move in more ways than were tried. So the values that this is likeliest to change aren't given, and the others are for the structures that were found."]}, "run_times": {"this_property": ["Our DFT code, r²SCAN single point, 7 runs: from 13 s (18 atoms, 40 k-points) to 61 s (54 atoms, 1 k-point, spin-polarised) on 4 vCPUs, summing to 4.2 min.", "Our DFT code, HSE06 single point with band energies (18 atoms, 24 k-points, bands at 2 k-points): 61 s on 16 vCPUs (AMD EPYC).", "Our DFT code, r²SCAN single point with band energies (18 atoms, 72 k-points, bands at 4 k-points): 25 s on 4 vCPUs (AMD EPYC).", "Our DFT code, r²SCAN DFPT Γ-point phonons, permittivity and Born charges with their ground state (18 atoms, 40 k-points, further k-points of its own for the field's response): 45 s on 16 vCPUs (AMD EPYC).", "pydefect, finite-size charge corrections, 21 runs: 2 to 3 s each on 4 vCPUs (Intel Xeon), summing to 44 s.", "Its runs, timed or not, include those on the perfect crystal, and any on an element, but not those behind its hull of competing phases."]}}